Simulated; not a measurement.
{"formula": "Sr2AuSn6", "space_group": "Amm2", "property": "Mössbauer parameters", "of": {"nucleus": "197Au"}, "method": {"name": "r²SCAN", "program": "dft", "known_error": "Those of linear gold(I) were 11 to 38% too small, and those of square-planar gold(III) up to 1.9 mm/s off, most of all where the measured one is near zero."}, "notes": ["Spin–orbit coupling is left out, which can move the gradients at and beside Au and Sn. In our tests it moved some heavy elements' by next to nothing, and Bi's in Bi₂Se₃ by over half.", "The line was fitted to shifts from −1.47 to +2.45 mm/s, so one outside that range may be further off.", "The remaining notes are on the crystal's structure and ground state.", "r²SCAN puts grey tin, the reference for Sn, about 0.1 eV per atom too far below white tin, the metal (against the real difference in Mehl et al., arXiv:2010.07168). So a metal's formation energy can be about 0.1 eV too high for each Sn atom, as our fit to measured intermetallics also finds, with a wide scatter. That changes its energy above the hull only where elemental Sn is a competing phase."], "structure": {"cell": {"a": 4.618, "b": 4.532, "c": 25.224}, "sites": [["Sr", "2a", 0, 0, 0], ["Sr", "2a", 0, 0, 0.3351], ["Au", "2b", 0.5, 0, 0.552], ["Sn", "2a", 0, 0, 0.6153], ["Sn", "2a", 0, 0, 0.7295], ["Sn", "2b", 0.5, 0, 0.1163], ["Sn", "2b", 0.5, 0, 0.2304], ["Sn", "2b", 0.5, 0, 0.4462], ["Sn", "2b", 0.5, 0, 0.8784]], "relaxed_in": "r²SCAN", "starting_structure": "a calculated one from the Alexandria database"}, "values": {"sites": {"Au": {"isomer_shift_mm_per_s": null, "quadrupole_splitting_mm_per_s": -0.97, "Vzz_1e21_V_per_m2": -9.05, "asymmetry": 0.2, "Vzz_axis": "along c (towards a neighbouring Sn)"}}}, "ground_state": {"method": "r²SCAN", "program": "dft", "energy_above_hull_meV_per_atom": 53, "magnetic_order": "none"}, "notes_on_the_results": {"notes": ["The parameters are for atoms at rest. Velocities are for the γ ray of 77.3 keV. The splitting has the sign of eQVzz, for the ground level's tabulated quadrupole moment Q of +547 mb (Stone, IAEA, INDC(NDS)-0833, 2021).", "At Au the isomer shift comes out as +3.08 mm/s.", "By Löwdin's projections in the DFT code, Au's d orbitals hold 9.62 electrons, and dxy + dx²−y² − (dxz + dyz)/2 − dz² is 0.00, with z along the axis of Vzz. These counts move charge from anions to cations, so they compare only between sites with like neighbours, and to about 0.03 electron. A positive imbalance makes Vzz more positive, but uneven p orbitals, which aren't counted, often outweigh it.", "The isomer shift is against a source in Pt, from the density at the nucleus by a straight line that is fitted to the measured shifts of 12 sites. It misses those by nearly a fifth of their range, so the shift isn't given as a value."]}, "run_times": {"this_property": ["r²SCAN single point with electric field gradients (9 atoms, 1,620 k-points): 2.2 min on 4 vCPUs (Intel Xeon).", "r²SCAN single point with electric field gradients on a coarser k-mesh as a check (9 atoms, 720 k-points): 2.8 min on 4 vCPUs (Intel Xeon).", "r²SCAN single point (9 atoms, 432 k-points): 57 s on 4 vCPUs (AMD EPYC).", "Together these used 24 vCPU-minutes."]}}